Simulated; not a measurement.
{"formula": "ZrMnNiSi2", "space_group": "I-4m2", "property": "magnetocrystalline anisotropy and orbital moments", "method": {"name": "r²SCAN with spin–orbit coupling, in the projected form, by second variation, summed by tetrahedra", "program": "dft", "known_error": "On 20 ferromagnetic metals in our tests, given their measured structures and orders, it had the measured easy direction for 16 and the anisotropy constant within a factor of two for 10, but another order can reverse its sign. r²SCAN has no unique form for spins that can tilt. On 60 random magnets with small cells, in the DFT code but with smearing, older PAW data and coarser k-meshes, the spin–orbit part in its multicollinear form, which we trust less, differed from the projected form's by a median of 21%, and had the other sign for 6. In the projected form, second variation came within 10% of self-consistent runs for 56 of the 58 of those that had both."}, "notes": ["In the calculated order, spins are opposed in half of the Mn–Mn pairs at 3.74 Å and in all at 5.29 Å. The real crystal's pattern can be another.", "The anisotropy is for 0 K, and includes the dipolar energy. We haven't tested the orbital moments against measurements.", "The remaining notes are on the crystal's structure and ground state.", "r²SCAN can give a metal moments that are too large, or that the real one lacks, and can choose the wrong order."], "caution": "The crystal's structure or ground state is in some doubt; see the notes after the results.", "values": {"anisotropy_constant_MJ_per_m3": 0.17, "anisotropy_energy_meV_per_magnetic_atom": 0.074, "easy_axis": "b", "hard_axis": "[1 0 0.08]", "direction_is_clear_of_the_k_point_error": true, "orbital_moments_μB": {"spins along b": {"Zr": -0.002, "Mn": 0.027, "Ni": 0.004}, "spins along [−0.60 0 1]": {"Zr": 0.001, "Mn": 0.016, "Ni": 0.002}}}, "structure": {"cell": {"a": 3.743, "c": 10.174}, "sites": [["Zr", "2a", 0, 0, 0], ["Mn", "2c", 0, 0.5, 0.25], ["Ni", "2d", 0, 0.5, 0.75], ["Si", "4e", 0, 0, 0.3865]], "relaxed_in": "r²SCAN", "starting_structure": "a calculated one from the Open Quantum Materials Database"}, "ground_state": {"method": "r²SCAN", "program": "dft", "energy_above_hull_meV_per_atom": 74, "magnetic_order": "antiferromagnetic"}, "notes_on_the_results": {"notes": ["Spin–orbit coupling is added to the collinear state by second variation. In r²SCAN the spin moments within atomic spheres are Mn ±2.74, Ni ±0.05 μB.", "The easiest direction is b. Spins along [−0.60 0 1] cost 0.074 meV per magnetic atom more, and along [1 0 0.08], the hardest, 0.174. The barrier between the first two is K = 0.166 MJ/m³, to within about 0.009 from the k-points and how they are summed. The order has less symmetry than the crystal, and this is for the domain whose spins are reversed by the shortest step along a and kept by that along b.", "In meV per magnetic atom, the energy along [−0.60 0 1] less that along b is made of +0.058 from spin–orbit coupling in second variation with smearing, −0.002 from removing the smearing and +0.018 from the dipolar fields between the atoms (without a sample's shape). Half the change in each element's spin–orbit energy is Zr +0.000, Mn +0.109, Ni −0.060, Si +0.009. That splits what two elements cause together equally between them, and would add up to the first part if second order were exact.", "Orbital moments are means over a site's atoms, projected on orthogonalised (Löwdin) atomic orbitals, in second variation, and positive where parallel to the atom's spin.", "The dipolar part is summed over the spin density of the run without spin–orbit coupling. It leaves out each atom's field on itself, taking an atom to be all the points that lie nearest to it. With touching spheres as the atoms, it would be +0.019 meV per magnetic atom, in place of +0.018.", "In its projected form, r²SCAN sees the spin density only along the direction that is being tested, so a tilt of the spins away from that direction has no exchange field.", "The finest k-mesh has 2,304 points. The directions' energies are summed on it by tetrahedra, which have no smearing but converge more slowly with the k-mesh. The density, the spin and orbital moments and the elements' shares have a Gaussian smearing of 0.1 eV. The PAW data and the cutoff, of 528 eV, are the defaults of the DFT code.", "The remaining notes are on the crystal's structure and ground state.", "In its magnetic order, a distortion strains the crystal by up to 0.8% and shifts atoms by up to 0.03 Å, which is averaged out in the structure that is given."]}, "run_times": {"this_property": ["r²SCAN single point (10 atoms, 288 k-points, spin-polarised): 70 s on 4 vCPUs (Intel Xeon).", "NumPy and SciPy, dipolar sum over the spin density: 7 s on 4 vCPUs (Intel Xeon).", "r²SCAN single point with force-theorem magnetic anisotropy, continued from the converged state (10 atoms, 288 k-points, 2,304-point k-mesh for the non-self-consistent bands, spin-polarised): 21 min on 4 vCPUs (Intel Xeon).", "Together these used 88 vCPU-minutes."]}}